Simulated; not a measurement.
{"title": "A matched pair for the selective deposition of HfO₂: HfCl₄, with BuPO₃H₂ as the inhibitor, on Cu(111) and on Al₂O₃", "precursor": "HfCl₄ [hafnium tetrachloride]", "inhibitor": "BuPO₃H₂ [butylphosphonic acid]", "co-reactant": "H₂O [water]", "series": ["Selective deposition: HfCl₄ [hafnium tetrachloride], after each inhibitor, on two surfaces. The first is bare Cu(111), and the second is amorphous Al₂O₃ with 7.2 OH per nm²", "Selective deposition: HfCl₄ [hafnium tetrachloride], after BuPO₃H₂ [butylphosphonic acid], on two surfaces. The first is bare Cu(111), and the second is each member in turn"], "method": "Plane-wave PAW DFT, on periodic slabs. Learned potentials quenched any glass and proposed the poses and paths, and r²SCAN+rVV10 refined the lowest, so it gives the structures, bond lengths and charges. The other functionals' energies are single points on those structures, with hybrids only where the slab has a gap. A lower pose or path may exist, and only a few sorts of first reaction were searched. On a layer those were up to three sorts at what is left of the surface, and one attack on the inhibitor.", "known_errors": "Such calculations failed our test of whether they predict a measured selectivity. A kinetic rule, which we fixed beforehand, turned their energies into a call of growth on one surface, on the other, or with no selectivity. It was right for 22 of 50 published cases (44%), where always saying “no selectivity” is right for 25. Of the 25 selective cases it got 6 and had 3 backwards, and it called 9 of the other 25 selective. Where all the functionals agreed it was right for 19 of 38. On 24 further cases it got 11, as does that same guess. This tests the slabs, the energies and that rule together, and says nothing of any one energy's accuracy. The simpler comparisons of rates that are given here weren't tested themselves, and neither they nor the methods' agreement should be read as a forecast of whether or where a film grows. Each surface is one small, ideal patch, which is taken to stay as it is. A rate is that of the most reactive site that was found, however scarce, so a face with few such sites can seem as reactive as one with many. Steps, grain boundaries, dirt, later reactions, the precursor's decomposition in the gas and the growth of nuclei are left out, so a ratio of first steps' rates isn't a film's selectivity. This method's transition states missed our check against measurements: r²SCAN+rVV10 put 18 of 19, mostly of small molecules on silicon and metals, lower against the gas than experiments do, and was off by 0.38 eV on average (76% of their mean size, or 3.7 decades in a rate at 250 °C), and rev-vdW-DF2 by 0.30 eV (59%). A second check judged r²SCAN+rVV10's mean errors by pass marks that we fixed beforehand. Its measurements are mostly of small molecules, and its desorptions mostly of weakly bound ones, near 200 K. The 55 free-energy barriers to desorption from metals were 22% off, mostly too high, which passes, but is no better than guessing one value for all (rev-vdW-DF2 was 30% off, mostly too low, and misses). Without Au and Ag r²SCAN+rVV10's error is 32%, which would miss. The 31 on bare oxides and graphite were 18% off, which passes (rev-vdW-DF2 was 29% off, and misses). The 20 prefactors of desorption were 1.5 decades off, mostly too high, which only just passes, but is no better than guessing one value for all. The 16 free-energy barriers to a first reaction on metals were 26% off, mostly too low, which misses (rev-vdW-DF2 was 26% off, mostly too low, and misses). The 14 free-energy barriers to a layer's decomposition on metals were 51% off, mostly too high, which misses, and is no better than guessing one value for all (rev-vdW-DF2 was 50% off, and misses). The worst was four times too high, in a perfect layer that left its fragments no free site, and 3 more layers gave no value. The 10 chances that a precursor reacts at a collision were 4.2 decades off, too high in 8, which misses, and is no better than guessing one value for all (rev-vdW-DF2 was 4.0 decades off, too high in 8, and misses). About half of those references are our estimates from the dose that saturates a face, whereas the calculation is for its best site. The 12 chances that H₂ or CH₄ reacts at a collision with a metal were 1.6 decades off, too high in 12, which passes (rev-vdW-DF2 was 1.0 decades off, too high in 10, and passes). The 43 full layers' densities were 27% off, which misses. On metals the outcome was right for 42 of 43 molecules that react on heating, and 18 of 27 that leave whole, which misses. Another 5 of its slowest cases hadn't ended. No rate was checked for a precursor of Mo, Ru or Hf, on a native oxide, or for any precursor on a layer. The Al₂O₃ slab isn't in its lowest form. The values here count from the slab as it was prepared, unless they say otherwise.", "definitions": "Energies are electronic ones, in eV, with no zero-point term. A binding energy, a top and a reaction energy count from the surface and the molecule apart, and are negative where they lie lower. A reaction's top is its highest saddle, or what stands in for one, and its products may lie higher still. Its barrier is that top above the whole molecule's bound state, as it's given. No barrier was searched between that state and the gas or a path's start, so the desorption barrier is taken as the binding's size. A reaction's values are those of the site where its path was followed, and its product may lie lower at another. A table of the fastest reaction's rates takes each method's own fastest at each temperature. But on a layer each reaction's way in from the gas was followed too, and gives the top where it's the harder step. A layer's loss counts from the intact layer, with any co-reactant apart. It's that of one of the better-held molecules, so a weaker one may go sooner, and the last ones later. A method that has no value for it is given r²SCAN+rVV10's in the fates. Those and the uptakes are a freshly dosed layer's, before any co-reactant. A star marks what is bound to the surface, and ·H a molecule or ligand that has taken up a hydrogen.", "rates": {"about": "Rates are by transition-state theory, from each named method's energies on r²SCAN+rVV10's structures, with a value for each temperature. The spread is the range of the methods' logarithms. rev-vdW-DF2 and optB88-vdW are close kin, so their agreement shows little. Gases are ideal, with their translation, rigid rotation, symmetry number and spin. Calculated vibrations are r²SCAN+rVV10's harmonic ones, of the whole molecule and of the surface's light atoms that it engages. A small imaginary one counts as real, and any under 50 cm⁻¹ is raised to that. Vibrations from the clean face are r²SCAN+rVV10's harmonic ones for the same sort of state without the inhibitor, so they leave out any entropy that crowding takes. Estimated vibrations come from a rule of ours, which turns a gas's rigid motions into soft vibrations and is fitted to calculated ones, so their prefactors are only typical ones. On 919 calculated states, most of them outside that fit, it misses the free energy's thermal part by 12% on average (about 13-fold in a rate at 280 °C), and by far more with bulky ligands, so it's shifted to match a like calculated state where there is one. Every site is taken to cover 0.2 nm², to match the calculated one, to ignore its neighbours and to trap each molecule that strikes it while it's empty. Desorption follows from that by detailed balance. “At once” marks a constant over kT/h, about 10¹³ s⁻¹, where this theory fails and no spread is given. A reaction's rate is how fast an unreacted site is converted for good, if that were its only reaction. A product can fall back until its by-product leaves, or until a further step uses it up, which is assumed to take a second. Only the time that a site spends unreacted is counted, so a rate can exceed that step's. A layer's group that leaves as a molecule counts as lost only once it's in the gas. An H atom that splits off an arriving molecule on a metal is assumed not to return. The rate includes the wait for a molecule, so it can't exceed the collisions, and methods that all reach that limit may still differ on the barrier. Tunnelling, other conformers and a weakly bound molecule's free gliding are left out, so the spread isn't the whole error. These are single steps on an ideal face, and not rates of growth.", "celsius": [150, 250, 350], "pressures_Pa": {"inhibitor": 100, "co-reactant": 100}}, "surfaces": {"Cu(111)": {"is": "bare Cu(111)", "work_function_eV": {"r²SCAN+rVV10": 4.93}}, "Al₂O₃": {"is": "amorphous Al₂O₃ with 7.2 OH per nm²", "note": "This is one patch of 1.1 nm² of one glass, whose sites differ from each other and from other patches'.", "slab's_band_edges_from_the_vacuum_eV": {"r²SCAN+rVV10": {"highest_filled": -6.72, "lowest_empty": -2.14}, "HSE06-D3(BJ)": {"highest_filled": -7.6, "lowest_empty": -1.92}}}}, "precursor_on_the_clean_surfaces": {"Cu(111)": {"cell": "0.88 nm², 64 atoms before the gas, 4×4 k-points and 510 eV", "whole_molecule": {"held_by": "4 bonds between its Hf and the face's Cu and 3 bonds between its Cl and the face's Cu", "shortest_distances_Å": {"its Hf to the face's Cu": 2.51, "its Cl to the face's Cu": 2.43}, "its_most_stretched_bond": "Hf–Cl, by 8%", "bader_charge_of_the_bound_molecule_e": -0.3, "binding_energy_eV": {"r²SCAN+rVV10": -1.24, "rev-vdW-DF2": -0.72, "optB88-vdW": -0.78, "spread": "0.52 eV (42%)"}, "vibrations": "calculated", "desorption": {"log10_prefactor_per_second_at_250_C": 16.5, "log10_rate_constant_per_second": {"r²SCAN+rVV10": [3.0, 5.6, 7.4], "rev-vdW-DF2": [9.2, 10.6, 11.6], "optB88-vdW": [8.5, 10.1, 11.1], "spread": [6.2, 5.0, 4.2]}}}, "fastest_reaction_by_r²SCAN+rVV10_at_250_C": {"equation": "HfCl₄ → HfCl₃* + Cl*", "doubts": ["Some of these results are doubtful; see the notes after them."], "sort": "scission of its Hf–Cl bond", "lengths_at_its_top_Å": {"Hf–Cl, parting": 2.95}, "bader_charge_of_the_gas's_atoms_at_its_end_e": -0.21, "reaction_energy_eV": {"r²SCAN+rVV10": -1.19, "rev-vdW-DF2": -0.71, "optB88-vdW": -0.77, "spread": "0.48 eV (40%)"}, "vibrations": "calculated", "log10_prefactor_per_second_at_250_C": 12.8, "notes_on_the_results": {"doubts": ["By r²SCAN+rVV10 at 250 °C its product mostly falls back, so its rate rests on the assumed further step, and would be higher if that is quicker, as when its parts move apart on the metal or one of them desorbs."]}}}, "Al₂O₃": {"doubts": ["Some of these results are doubtful; see the notes after them."], "whole_molecule": {"held_by": "3 bonds between its Hf and the face's O, 1 bond between its Cl and the face's Al and 2 hydrogen bonds between its Cl and the face's H", "shortest_distances_Å": {"its Hf to the face's O": 2.19, "its Cl to the face's Al": 2.37, "its Cl to the face's H": 2.22}, "its_most_stretched_bond": "Hf–Cl, by 13%", "bader_charge_of_the_bound_molecule_e": -0.18, "binding_energy_eV": {"r²SCAN+rVV10": -2.61, "rev-vdW-DF2": -2.15, "optB88-vdW": -2.37, "HSE06-D3(BJ)": -2.77, "ωB97M-V": -2.84, "spread": "0.69 eV (26%)"}, "vibrations": "calculated", "desorption": {"log10_prefactor_per_second_at_250_C": 18.3, "log10_rate_constant_per_second": {"r²SCAN+rVV10": [-11.1, -5.4, -1.6], "rev-vdW-DF2": [-5.6, -1.0, 2.0], "optB88-vdW": [-8.2, -3.1, 0.3], "HSE06-D3(BJ)": [-12.9, -6.9, -2.9], "ωB97M-V": [-13.8, -7.7, -3.5], "spread": [8.2, 6.7, 5.5]}}}, "fastest_reaction_by_r²SCAN+rVV10_at_250_C": {"equation": "O–H* + HfCl₄ → O–HfCl₃* + HCl", "doubts": ["Some of these results are doubtful; see the notes after them."], "sort": "exchange of its Cl with the face's O–H", "lengths_at_its_top_Å": {"O–H, parting": 3.24, "H–Cl, forming": 1.29, "Hf–O, forming": 2.02}, "reaction_energy_with_the_by_product_in_the_gas_eV": {"r²SCAN+rVV10": -1.43, "rev-vdW-DF2": -1.12, "optB88-vdW": -1.25, "HSE06-D3(BJ)": -1.62, "ωB97M-V": -1.66, "spread": "0.54 eV (38%)"}, "desorption_barrier_of_the_by_product_eV": {"r²SCAN+rVV10": 0.29, "rev-vdW-DF2": 0.22, "optB88-vdW": 0.28, "HSE06-D3(BJ)": 0.29, "ωB97M-V": 0.26, "spread": "0.07 eV (24%)"}, "vibrations": "calculated", "log10_prefactor_per_second_at_250_C": 14.3, "notes_on_the_results": {"doubts": ["Its saddle is very loose, or another motion's."]}}, "other_reactions": [{"equation": "HfCl₄ → HfCl₃* + Cl*", "doubts": ["Some of these results are doubtful; see the notes after them."], "r²SCAN+rVV10": {"reaction_energy_eV": -2.44}, "notes_on_the_results": {"doubts": ["At 250 °C its product mostly falls back.", "Its product is only a shoulder just past the saddle, and no settled form of it was found."]}}], "notes_on_the_results": {"doubts": ["One of the face's protons moved to, or well towards, another atom under the bound molecule. The binding includes that, and no barrier to it was searched for."]}}}, "inhibitor_on_the_clean_surfaces": {"Cu(111)": {"whole_molecule": {"held_by": "1 bond between its O and the face's Cu", "shortest_distances_Å": {"its O to the face's Cu": 2.03}, "bader_charge_of_the_bound_molecule_e": -0.06, "binding_energy_eV": {"r²SCAN+rVV10": -1.35, "rev-vdW-DF2": -1.03, "optB88-vdW": -1.18, "spread": "0.32 eV (24%)"}, "vibrations": "calculated", "desorption": {"log10_prefactor_per_second_at_250_C": 18.6, "log10_rate_constant_per_second": {"r²SCAN+rVV10": [3.2, 6.1, 8.1], "rev-vdW-DF2": [7.0, 9.2, 10.7], "optB88-vdW": [5.2, 7.8, 9.5], "spread": [3.8, 3.1, 2.6]}}}, "fastest_reaction_by_r²SCAN+rVV10_at_250_C": {"equation": "BuPO₃H₂ → O₂P(OH)Bu* + H*, by O–H scission", "doubts": ["Some of these results are doubtful; see the notes after them."], "sort": "scission of its O–H bond", "lengths_at_its_top_Å": {"O–H, parting": 1.41}, "bader_charge_of_the_gas's_atoms_at_its_end_e": -0.98, "reaction_energy_eV": {"r²SCAN+rVV10": -1.81, "rev-vdW-DF2": -1.18, "optB88-vdW": -1.32, "spread": "0.63 eV (35%)"}, "vibrations": "calculated", "log10_prefactor_per_second_at_250_C": 13.1, "notes_on_the_results": {"doubts": ["By r²SCAN+rVV10 at 250 °C its H could return within a second, so its rate holds only if that H is carried off.", "Its reaction energy is that of a lower form of the product, to which no way was calculated."]}}, "other_reactions": [{"equation": "BuPO₃H₂ → C₄H₁₀O₃P* + H*, by C–H scission", "doubts": ["Some of these results are doubtful; see the notes after them."], "r²SCAN+rVV10": {"reaction_energy_eV": -0.74}, "notes_on_the_results": {"doubts": ["Its reaction energy is that of a lower form of the product, to which no way was calculated."]}}]}, "Al₂O₃": {"whole_molecule": {"held_by": "1 bond between its O and the face's Al, 2 hydrogen bonds between its H and the face's O and 1 hydrogen bond between its O and the face's H", "shortest_distances_Å": {"its O to the face's Al": 1.85, "its H to the face's O": 1.35, "its O to the face's H": 1.85}, "its_most_stretched_bond": "O–H, by 15%", "bader_charge_of_the_bound_molecule_e": -0.11, "binding_energy_eV": {"r²SCAN+rVV10": -2.61, "rev-vdW-DF2": -2.4, "optB88-vdW": -2.61, "HSE06-D3(BJ)": -2.58, "ωB97M-V": -2.54, "spread": "0.21 eV (8%)"}, "vibrations": "calculated", "desorption": {"log10_prefactor_per_second_at_250_C": 22.2, "log10_rate_constant_per_second": {"r²SCAN+rVV10": [-8.7, -2.8, 1.2], "rev-vdW-DF2": [-6.1, -0.7, 3.0], "optB88-vdW": [-8.7, -2.8, 1.2], "HSE06-D3(BJ)": [-8.4, -2.5, 1.4], "ωB97M-V": [-7.9, -2.1, 1.8], "spread": [2.6, 2.1, 1.8]}}}, "fastest_reaction_by_r²SCAN+rVV10_at_250_C": {"equation": "OH* + BuPO₃H₂ → O₂P(OH)Bu* + H₂O (one of its paths)", "doubts": ["Some of these results are doubtful; see the notes after them."], "sort": "condensation of its O–H with the face's O–H group", "lengths_at_its_top_Å": {"O–H, parting": 1.71, "H–O, forming": 1.0, "Al–O, forming": 2.42}, "reaction_energy_with_the_by_product_in_the_gas_eV": {"r²SCAN+rVV10": -1.39, "rev-vdW-DF2": -1.21, "optB88-vdW": -1.38, "HSE06-D3(BJ)": -1.47, "ωB97M-V": -1.46, "spread": "0.26 eV (19%)"}, "the_same_with_the_product_settled_to_a_lower_form_which_the_rates_do_not_use_eV": {"r²SCAN+rVV10": -1.75, "rev-vdW-DF2": -1.56, "optB88-vdW": -1.75, "HSE06-D3(BJ)": -1.79, "ωB97M-V": -1.86, "spread": "0.30 eV (17%)"}, "desorption_barrier_of_the_by_product_eV": {"r²SCAN+rVV10": 1.06, "rev-vdW-DF2": 0.96, "optB88-vdW": 1.01, "HSE06-D3(BJ)": 0.94, "ωB97M-V": 1.0, "spread": "0.12 eV (11%)"}, "vibrations": "calculated", "log10_prefactor_per_second_at_250_C": 13.7, "notes_on_the_results": {"doubts": ["On its path the molecule comes near its periodic image, so the values include that contact."]}}, "other_reactions": [{"equation": "BuPO₃H₂ → O₂P(OH)Bu* + H*, by O–H scission", "doubts": ["Some of these results are doubtful; see the notes after them."], "notes_on_the_results": {"doubts": ["At 250 °C its product mostly falls back.", "Its reaction energy is that of a lower form of the product, to which no way was calculated."]}}, {"equation": "OH* + BuPO₃H₂ → O₂P(OH)Bu* + H₂O (one of its paths)", "doubts": ["Some of these results are doubtful; see the notes after them."], "r²SCAN+rVV10": {"reaction_energy_with_the_by_product_in_the_gas_eV": -0.49, "the_same_with_the_product_settled_to_a_lower_form_which_the_rates_do_not_use_eV": -1.19}, "notes_on_the_results": {"doubts": ["No barrier was found.", "Its rate has the by-product leave before the product takes its settled form, which has more bonds to the face. If the two go together, the reaction may last more readily than its rate says, by up to 6.3 decades in r²SCAN+rVV10 at 250 °C."]}}]}}, "inhibitor_layers": {"Cu(111)": {"form": "a layer of PC₄H₁₀O₃ from BuPO₃H₂, held by O–Cu bonds (BuPO₃H₂ → PC₄H₁₀O₃* + ½ H₂)", "molecules_in_the_cell": 8, "molecules_per_nm2": 5.4, "height_Å": 8.6, "bonds_to_the_face": {"O–Cu": {"for_each_molecule": 2.2, "mean_Å": 2.08}}, "share_of_the_face_hidden_from_above": 1.0, "widest_opening_from_above_Å": 0.0, "widest_opening_with_one_missing_Å": 1.6, "energy_of_adding_the_first_eV": {"r²SCAN+rVV10": -1.5, "rev-vdW-DF2": -1.01, "optB88-vdW": -1.19, "spread": "0.49 eV (33%)"}, "loss_by_heat": {"equation": "C₄H₁₀O₃P* → C₄H₁₀O₂P* + O*", "doubts": ["An acid's layer on a metal may also decompose by C–H scission, which wasn't searched, and so may go far sooner than this.", "Some of these results are doubtful; see the notes after them."], "reaction_energy_eV": {"r²SCAN+rVV10": 2.04, "rev-vdW-DF2": 2.04, "optB88-vdW": 2.11, "spread": "0.07 eV (3%)"}, "vibrations": "calculated and estimated", "log10_rate_of_crossing_its_top_per_molecule_per_second": {"r²SCAN+rVV10": [-14.3, -9.1, -5.5], "rev-vdW-DF2": [-13.3, -8.2, -4.8], "optB88-vdW": [-14.3, -9.1, -5.5], "spread": [1.0, 0.9, 0.7]}, "notes_on_the_results": {"doubts": ["By r²SCAN+rVV10 at 250 °C its product mostly falls back, so its rate of crossing is an upper limit on its decomposing by this path.", "In C₄H₁₀O₃P* → C₄H₁₀O₂P* + O* nothing was followed to the gas. Its products lie where the path ended, which may be far above their lowest places. So the molecule may decompose nearly as fast as it crosses that top.", "At the top of C₄H₁₀O₃P* → C₄H₉* + HO₃P* one of the face's Cu atoms is pulled 2.8 Å out of it. The top's energy includes that, so it isn't the reaction's on a flat face."]}}, "loss_by_H₂O": {"equation": "C₄H₁₀O₃P* + H₂O → BuPO₃H₂ + OH*", "doubts": ["Some of these results are doubtful; see the notes after them."], "note": "In r²SCAN+rVV10 its top is crossed far faster than this, and the rate is set by the escape of what leaves.", "reaction_energy_with_the_by_product_adsorbed_eV": {"r²SCAN+rVV10": 0.1, "rev-vdW-DF2": 0.28, "optB88-vdW": 0.27, "spread": "0.18 eV (180%)"}, "reaction_energy_with_the_by_product_in_the_gas_eV": {"r²SCAN+rVV10": 1.71, "rev-vdW-DF2": 1.5, "optB88-vdW": 1.9, "spread": "0.40 eV (23%)"}, "vibrations": "calculated", "log10_rate_per_molecule_per_second": {"r²SCAN+rVV10": [-6.2, -3.6], "rev-vdW-DF2": [-7.6, -5.1, -3.9], "optB88-vdW": [-12.3, -8.0, -5.1]}, "notes_on_the_results": {"doubts": ["This is of H₂O's binding. The face has rearranged under the bound molecule, in that 2 of its Cu–O bonds parted. The binding includes that, and no barrier to it was searched for.", "The layer is crowded, in that its weakest molecule gains 0.6 eV less than a lone one in r²SCAN+rVV10. Any one molecule's loss can relieve that, so a fast loss may only thin the layer."]}}}}, "precursor_on_a_full_layer": {"Cu(111)": {"whole_molecule": {"held_by": "no bond or hydrogen bond, going by distances", "shortest_distances_Å": {"its Hf to an inhibitor's H": 2.98}, "height_of_its_Hf_above_the_undisturbed_layer's_highest_heavy_atom_Å": 3.2, "bader_charge_of_the_bound_molecule_e": 0.0, "binding_energy_eV": {"r²SCAN+rVV10": -0.32, "rev-vdW-DF2": -0.27}, "vibrations": "estimated", "desorption": {"log10_rate_constant_per_second": {"r²SCAN+rVV10": ["at once", "at once", "at once"], "rev-vdW-DF2": ["at once", "at once", "at once"], "optB88-vdW": [12.7, "at once", "at once"]}}}}}, "precursor_on_a_layer_with_one_molecule_missing": {"Cu(111)": {"not_searched": ["The products of an attack at the O that anchors the inhibitor, with a ligand going to the face's Cu didn't keep their bonds as DFT relaxed them."], "whole_molecule": {"held_by": "no bond or hydrogen bond, going by distances", "shortest_distances_Å": {"its Hf to an inhibitor's H": 3.22}, "height_of_its_Hf_above_the_undisturbed_layer's_highest_heavy_atom_Å": 1.3, "bader_charge_of_the_bound_molecule_e": 0.01, "binding_energy_eV": {"r²SCAN+rVV10": -0.49, "rev-vdW-DF2": -0.41, "optB88-vdW": -0.65, "spread": "0.24 eV (49%)"}, "vibrations": "estimated", "desorption": {"log10_prefactor_per_second_at_250_C": 16.5, "log10_rate_constant_per_second": {"r²SCAN+rVV10": [12.0, 12.9, "at once"], "rev-vdW-DF2": ["at once", "at once", "at once"], "optB88-vdW": [10.1, 11.3, 12.2]}}}, "notes_on_the_results": {"doubts": ["The search met a form of the layer that lies 0.76 eV below the one that it was given, and its energies count from that.", "The search took the layer to a still lower form. Relaxed alone in r²SCAN+rVV10, it lies 0.07 eV lower for the bound precursor, and that energy counts from it. No barrier to the layer's change was calculated."]}}, "Al₂O₃": {"note": "These take the layer as given, though r²SCAN+rVV10 doesn't show it to stay at 250 or 350 °C.", "doubts": ["Some of these results are doubtful; see the notes after them."], "not_searched": ["The clean face's reaction HfCl₄ → HfCl₃* + Cl* wasn't searched here."], "whole_molecule": {"held_by": "bonding of its Hf to an inhibitor's O", "shortest_distances_Å": {"its Hf to an inhibitor's O": 2.32}, "height_of_its_Hf_above_the_undisturbed_layer's_highest_heavy_atom_Å": 0.5, "bader_charge_of_the_bound_molecule_e": -0.04, "binding_energy_eV": {"r²SCAN+rVV10": -0.86, "rev-vdW-DF2": -0.68, "optB88-vdW": -0.93, "HSE06-D3(BJ)": -0.85, "ωB97M-V": -0.97, "spread": "0.29 eV (34%)"}, "vibrations": "estimated", "desorption": {"log10_prefactor_per_second_at_250_C": 17.6, "log10_rate_constant_per_second": {"r²SCAN+rVV10": [7.2, 9.2, 10.6], "rev-vdW-DF2": [9.4, 11.0, 12.0], "optB88-vdW": [6.5, 8.6], "HSE06-D3(BJ)": [7.3, 9.3, 10.6], "ωB97M-V": [5.9, 8.2, 9.7]}}}, "fastest_reaction_by_r²SCAN+rVV10_at_250_C": {"equation": "[C₄H₉O₃P]H* + HfCl₄ → [C₄H₉O₃P]HfCl₃* + HCl, where the inhibitor's group is in square brackets", "doubts": ["Some of these results are doubtful; see the notes after them."], "sort": "an attack at the inhibitor's own O–H", "lengths_at_its_top_Å": {"O–H, parting": 1.51, "H–Cl, forming": 1.39, "Hf–O, forming": 2.03}, "reaction_energy_with_the_by_product_in_the_gas_eV": {"r²SCAN+rVV10": -0.16, "rev-vdW-DF2": -0.14, "optB88-vdW": -0.32, "HSE06-D3(BJ)": -0.25, "ωB97M-V": -0.28, "spread": "0.18 eV (112%)"}, "desorption_barrier_of_the_by_product_eV": {"r²SCAN+rVV10": 0.16, "rev-vdW-DF2": 0.04, "optB88-vdW": 0.13, "HSE06-D3(BJ)": 0.06, "ωB97M-V": 0.15, "spread": "0.12 eV (75%)"}, "vibrations": "calculated and estimated", "log10_prefactor_per_second_at_250_C": 13.1, "notes_on_the_results": {"doubts": ["Its product's acid group has another O that could also bond to the Hf. That chelate wasn't searched for, and may be lower.", "The search met a form of the layer that lies 1.15 eV below the one that it was given, and its energies count from that."]}}, "notes_on_the_results": {"doubts": ["The whole precursor also has a lower state between the inhibitors. In r²SCAN+rVV10 it lies at -1.55 eV from the gas, and a held structure on that way in at -0.31. The rates don't wait in it, and so may be too high where it's cool.", "The search met a form of the layer that lies 1.15 eV below the one that it was given, and its energies count from that."]}}}, "comparison": {"about": "These are calculated steps on ideal slabs, and no forecast of whether or where a film grows, even where the methods agree. A rule that we built on such steps called 22 of 50 published cases of selective deposition rightly (44%), where always saying “no selectivity” gets 25. What follows comes from the same states as the rates above. The precursor's uptake is how often an empty site gains it for at least a second. Where the bound molecule stays that long, every collision is assumed to count, less any that a calculated saddle before that state turns back. Otherwise it's the collisions times the chance of its likeliest reaction that leaves its central atom there. It has a range where a product can fall back or carry that atom off, or where the whole molecule, if it ignored its neighbours, would fill most sites but leaves within a second, as the further step that uses that state up takes a second or no time. Where r²SCAN+rVV10 has a by-product leave within that second, its calculated exit is the further step, and gives no range. By our own criterion the inhibitor stays where a lone molecule takes the layer's form within 100 s at 100 Pa, and then can't return to the gas within a second. A form that loses an H to a metal, or an acidic one to a bare metallic nitride's N or a metal's adsorbed O (whose hop to the metal is assumed), stays instead unless it's over 0.2 eV uphill in free energy, with that H adsorbed or gone as H₂ at 0.1 Pa, and always where we lack the H's energy. The layer is then taken to be complete, unless heat removes one of its molecules, or takes one over the top of a scission on a metal (other than a β hydrogen's), within a second, which may only thin it, and the precursor then has no rate. Nor has it where a form that wouldn't last crosses such a top, or loses one of two fragments other than H, sooner than it returns to the gas. Otherwise, where no form stays the surface is taken to be clean, though a few molecules may still break there, and where only another form does, whose layer wasn't calculated, the precursor has no rate. A layer is full by our own cut-off on what a further molecule gains, and a missing molecule's site is as it was before the inhibitor came. Further bonds, cross-links and reactions of a molecule's leftover ligands are left out, and only a few sorts of loss were searched. A form that has given off a by-product is assumed not to return, though on a hydroxylated oxide it might, by taking a neighbouring OH's proton.", "the_inhibitor's_fate": {"Cu(111)": {"note": "These leave out a possible way of decomposing, which wasn't searched.", "r²SCAN+rVV10": ["stays", "stays", "stays"], "rev-vdW-DF2": ["stays but may not fill its layer", "stays but may not fill its layer", "stays but may not fill its layer"], "optB88-vdW": ["stays", "stays", "stays but may not fill its layer"]}, "Al₂O₃": {"r²SCAN+rVV10": ["stays", "thins or decomposes", "thins or decomposes"], "rev-vdW-DF2": ["thins or decomposes", "thins or decomposes", "thins or decomposes"], "optB88-vdW": ["stays", "thins or decomposes", "thins or decomposes"], "HSE06-D3(BJ)": ["stays", "thins or decomposes", "thins or decomposes"], "ωB97M-V": ["stays", "thins or decomposes", "thins or decomposes"]}}, "log10_of_the_precursor's_uptake_on_Cu(111)_over_that_on_Al₂O₃": {"without the inhibitor": {"r²SCAN+rVV10": ["-3.0 to 0.0", "-5.5 to 0.0", "-7.2 to 0.0"], "rev-vdW-DF2": ["-8.8 to 0.0", "-10.2 to 0.0", "-11.1 to -0.1"], "optB88-vdW": ["-8.1 to 0.0", "-9.6 to 0.0", "-10.6 to 0.0"], "spread": [5.8, 4.7, 3.9]}}, "at_250_C": {"the inhibitor": "By r²SCAN+rVV10, on Cu(111) the inhibitor stays, and on Al₂O₃ it thins or decomposes. On Cu(111) the layer's form lasts only if the H that it loses is carried off. On Cu(111) the layer may decompose far sooner than calculated, by a scission that wasn't searched. On Al₂O₃ heat removes a better-held molecule of the layer in very roughly 10^-3 s (BuPO₃H₂* → BuPO₃H₂, +1.9 eV), which may only thin it, as it's crowded. What that leaves can differ from the calculated gap.", "without the inhibitor": "By r²SCAN+rVV10, on Cu(111) the precursor is taken up by reacting (HfCl₄ → HfCl₃* + Cl*), at about 10^-1 s⁻¹, or at about 10^4 s⁻¹ if that product, which can fall back, is used up at once. On Al₂O₃ the precursor binds by 2.6 eV and stays, and is assumed to be taken up at every collision, which is an upper limit, as any barrier on its way in is left out. Its calculated uptake is left undecided between the two by all 3 methods."}}, "run_times": {"about": "Measured hours of all the calculations that this pair draws on, most of which other records share. A card is a GPU.", "programs": ["dft", "dft", "PET-MAD-S 1.6.0", "dft-python", "simple-dftd3 1.7"], "r²SCAN+rVV10": {"core_hours": 1716.39}, "rev-vdW-DF2": {"core_hours": 351.4}, "optB88-vdW": {"core_hours": 351.66}, "HSE06-D3(BJ)": {"core_hours": 27.82, "card_hours": 0.15}, "ωB97M-V": {"core_hours": 90.09, "card_hours": 0.27}, "searches, and other runs": {"core_hours": 1566.26, "card_hours": 0.34}}}